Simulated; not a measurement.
{"material": "amorphous Ti₂Y₂O₇ on monolayer MoS₂", "family": "amorphous insulators on monolayer channels", "design": {"channel": "MoS2", "host": "Y", "guest": "Ti", "share": 0.5, "nitrogen": 0}, "what": "one periodic stack of amorphous Ti₂Y₂O₇ and monolayer MoS₂, with two interfaces", "formula": "Mo12Ti20Y20H8O74S24", "method": "A stack is periodic, with one perfect trigonal prismatic sheet of 12 formula units between the two faces of a film of the insulator. The film was melted and quenched alone by the learned potential PET-MAD, with every mass set to 25 u, and four hydrogens on each face, which extra anions balance (two H₂O in an oxide). Restraints kept it within 21 Å, the anions apart, and each hydrogen on an anion near its face. That potential, with D3's dispersion, laid the sheet on the film and set the stack's height. Then r²SCAN+rVV10 relaxed its atoms for up to about eight steps at Γ, and r²SCAN at one other k-point lined up the sheet and the film's middle by the potentials at their atoms. The insulator's edges are medians over 6 cells of the glass alone, which PET-MAD quenched and r²SCAN relaxed. They are from PBE0 with 1/ε∞ of exact exchange, in one snapshot of PET-MAD's zero-point and 300 K vibrations. The sheet is cut from the 2H crystal, as r²SCAN+rVV10 relaxes that. Its edges are the free sheet's in HSE06, each moved as spin–orbit coupling moves r²SCAN's. The code is our DFT code, but for the crystal, the spin–orbit shifts and the glass's ε∞, which are VASP's.", "check_against_measurements": {"summary": "This method failed its check, against 20 barriers for holes by photoemission on MoS₂ and WS₂ of one or more layers. A change of insulator was 1.31 eV off (root mean square), where 0.5 was allowed and predicting no change gives 1.28. The values were 1.0 eV off, and the worst, one each of TiO₂ and ZnO, 2.5 eV. Three changes of channel on silica were 0.95 eV off, against 0.57. Six conduction edges by internal photoemission were from 0.4 eV too low to 1.4 eV too high. These figures are from before hydrogen was tethered to the anions in the melt. The channel's gap, which the barrier for electrons subtracts, is unchecked, as are the density, the permittivity and the bonds.", "properties": {}}, "caveats": ["The barriers rest on the dipoles of the film's faces, which the potential and the assumed amount of hydrogen set, and the standard errors leave that out. The potential feels no long-range field, and nothing keeps a film unpolarised. So a stack's barriers are for the film's middle, between faces whose own can differ by 2 eV. An insulator that is grown on a sheet may meet it quite differently, and its screening of the sheet's gap isn't included.", "A stack has a gap if r²SCAN gives it over 0.3 eV at its one k-point. The others are averaged in, and the mean is unsound if they are the majority.", "By our own rule, a cell is partly crystallised if its cations' strongest Bragg peak is over half a perfect crystal's. Glassy ones have 0.15 to 0.4 of it, and some lie between.", "The hybrid's gaps of these glasses can miss those of real films by about 2 eV either way. Silica's is 9.9 eV against a measured 8.9 (Afanas'ev and Stesmans, 2000).", "The quick quench leaves defects in some films, such as molecules of water, or silicon with under four anions."], "against_photoemission": "This very pair wasn't compared. In the check's TiO₂ on monolayer MoS₂, the barrier for holes is within 0.1 eV of one group's measured value. In the check's TiO₂ on multilayer MoS₂, the barrier for holes is 2.49 eV above one group's measured value. Those two groups' measurements conflict by about 2.5 eV, once the calculated change with thickness is allowed for. This design may miss by another amount.", "this_stack": {"electron_barrier_ev": 2.421, "hole_barrier_ev": 0.712, "r2scan_gap_at_one_k_point_ev": 1.853}, "mean_of_all_stacks": {"electron_barrier_ev": 2.047, "hole_barrier_ev": 1.086, "percent_with_a_gap": 100.0}, "partly_crystallised": false, "strongest_bragg_peak_of_the_cations": 0.251, "closest_pair_across_without_hydrogen": {"atoms": "S–O", "angstrom": 2.87}, "hydrogens_on_no_anion": 0, "oxygens_with_two_or_more_hydrogens": 0, "quench_ps": 14.7, "structure_from_learned_potential": {"lattice_angstrom": [[11.0, 0.0, 0.0], [-5.5, 9.526, 0.0], [0.0, 0.0, 24.083]], "sites_fractional": [["Mo", 0.158, 0.6606, 0.0555], ["S", 0.8235, 0.3219, 0.9874], ["S", 0.8214, 0.3247, 0.1166], ["Mo", 0.3239, 0.9907, 0.0534], ["S", 0.9936, 0.6597, 0.9886], ["S", 0.9857, 0.6565, 0.1172], ["Mo", 0.1571, 0.1572, 0.0534], ["S", 0.8249, 0.8263, 0.9879], ["S", 0.8229, 0.824, 0.1171], ["Mo", 0.3272, 0.4912, 0.0551], ["S", 0.9909, 0.1578, 0.9889], ["S", 0.9898, 0.1571, 0.118], ["Mo", 0.4899, 0.8237, 0.054], ["S", 0.163, 0.496, 0.9937], ["S", 0.1569, 0.4907, 0.1194], ["Mo", 0.487, 0.3206, 0.0512], ["S", 0.1578, 0.9912, 0.9888], ["S", 0.1567, 0.9906, 0.1178], ["Mo", 0.6562, 0.659, 0.0516], ["S", 0.3213, 0.3245, 0.9885], ["S", 0.3248, 0.3224, 0.118], ["Mo", 0.8236, 0.9912, 0.053], ["S", 0.4881, 0.6577, 0.9887], ["S", 0.4934, 0.659, 0.1185], ["Mo", 0.6554, 0.1564, 0.0521], ["S", 0.3231, 0.8234, 0.9895], ["S", 0.3256, 0.8267, 0.1195], ["Mo", 0.8231, 0.4904, 0.0509], ["S", 0.4883, 0.154, 0.987], ["S", 0.4911, 0.1585, 0.1167], ["Mo", 0.9903, 0.825, 0.0529], ["S", 0.6554, 0.4908, 0.9865], ["S", 0.6534, 0.4886, 0.1131], ["Mo", 0.9899, 0.3233, 0.0537], ["S", 0.6554, 0.9886, 0.9886], ["S", 0.6576, 0.9927, 0.1176], ["O", 0.735, 0.3962, 0.3919], ["Ti", 0.5772, 0.9611, 0.6689], ["Y", 0.5176, 0.1061, 0.8043], ["O", 0.0908, 0.7383, 0.4747], ["O", 0.4011, 0.0139, 0.2868], ["O", 0.5361, 0.4514, 0.4551], ["O", 0.0891, 0.9755, 0.7076], ["O", 0.6683, 0.1733, 0.7317], ["O", 0.3743, 0.6287, 0.2636], ["O", 0.1773, 0.6036, 0.7637], ["O", 0.1744, 0.0924, 0.2782], ["Ti", 0.5962, 0.888, 0.4244], ["O", 0.7386, 0.9525, 0.703], ["Ti", 0.3246, 0.1031, 0.3205], ["O", 0.4904, 0.5843, 0.7201], ["O", 0.7519, 0.3956, 0.6424], ["O", 0.6205, 0.7195, 0.4241], ["Ti", 0.1259, 0.388, 0.3843], ["Y", 0.7446, 0.1902, 0.5312], ["O", 0.7785, 0.6546, 0.5145], ["O", 0.4824, 0.7926, 0.3493], ["O", 0.5034, 0.8991, 0.7562], ["O", 0.6444, 0.6153, 0.8112], ["Ti", 0.0695, 0.2938, 0.66], ["O", 0.8249, 0.7724, 0.6501], ["Y", 0.4084, 0.5449, 0.6329], ["O", 0.4737, 0.7791, 0.6437], ["O", 0.9335, 0.353, 0.795], ["Y", 0.7409, 0.1974, 0.3687], ["O", 0.0041, 0.1678, 0.5135], ["O", 0.2917, 0.1562, 0.5047], ["O", 0.1293, 0.2816, 0.7277], ["Y", 0.7495, 0.5818, 0.5994], ["O", 0.038, 0.4051, 0.8854], ["O", 0.2067, 0.3422, 0.6024], ["O", 0.3539, 0.1489, 0.8444], ["O", 0.043, 0.176, 0.8253], ["O", 0.7434, 0.1137, 0.8419], ["O", 0.3397, 0.3702, 0.8039], ["Ti", 0.1434, 0.7446, 0.5581], ["O", 0.2361, 0.6493, 0.5528], ["Y", 0.9952, 0.5748, 0.3917], ["O", 0.2696, 0.0448, 0.3911], ["O", 0.4266, 0.7502, 0.4636], ["Y", 0.1318, 0.426, 0.5237], ["O", 0.1179, 0.7441, 0.2378], ["O", 0.1087, 0.4885, 0.4396], ["O", 0.6716, 0.2437, 0.2881], ["O", 0.5906, 0.3844, 0.7376], ["Ti", 0.9334, 0.4456, 0.6295], ["O", 0.6558, 0.0282, 0.6017], ["O", 0.4431, 0.0142, 0.6565], ["O", 0.939, 0.8619, 0.286], ["Ti", 0.9475, 0.7903, 0.4859], ["Ti", 0.3395, 0.7832, 0.7957], ["O", 0.9799, 0.0964, 0.6424], ["O", 0.2395, 0.8404, 0.7368], ["O", 0.5109, 0.6429, 0.5483], ["Ti", 0.8364, 0.296, 0.8608], ["O", 0.6261, 0.622, 0.3183], ["O", 0.3659, 0.907, 0.8459], ["Ti", 0.4797, 0.5962, 0.4755], ["O", 0.0911, 0.21, 0.4057], ["Y", 0.3306, 0.2749, 0.425], ["Ti", 0.9231, 0.0997, 0.4462], ["O", 0.3382, 0.9173, 0.5275], ["Y", 0.4898, 0.8364, 0.5522], ["O", 0.9621, 0.5844, 0.6967], ["Y", 0.5226, 0.2531, 0.6597], ["O", 0.3657, 0.1247, 0.7309], ["Y", 0.3104, 0.7846, 0.2844], ["O", 0.4409, 0.2865, 0.337], ["O", 0.3971, 0.6632, 0.8215], ["O", 0.7758, 0.5622, 0.2258], ["O", 0.9357, 0.9269, 0.4466], ["O", 0.3133, 0.4664, 0.3636], ["O", 0.8969, 0.6036, 0.3164], ["O", 0.6803, 0.9678, 0.4927], ["O", 0.049, 0.8801, 0.5496], ["Ti", 0.3739, 0.0915, 0.552], ["O", 0.7773, 0.9953, 0.3832], ["Ti", 0.5148, 0.4764, 0.7727], ["O", 0.86, 0.905, 0.7713], ["Y", 0.1105, 0.1029, 0.5698], ["Ti", 0.1465, 0.6617, 0.696], ["Y", 0.6089, 0.774, 0.7716], ["O", 0.1853, 0.8029, 0.6338], ["O", 0.1442, 0.5152, 0.6536], ["Ti", 0.4574, 0.6245, 0.3248], ["O", 0.1947, 0.7384, 0.3608], ["Y", 0.1825, 0.4388, 0.8103], ["O", 0.8609, 0.6644, 0.4189], ["Ti", 0.9031, 0.9277, 0.6865], ["Ti", 0.9499, 0.7069, 0.256], ["O", 0.984, 0.3773, 0.3446], ["Y", 0.7947, 0.4021, 0.7448], ["Y", 0.2098, 0.1489, 0.779], ["O", 0.762, 0.4004, 0.5048], ["O", 0.5529, 0.1995, 0.562], ["O", 0.9408, 0.3287, 0.5776], ["O", 0.5328, 0.4468, 0.6234], ["Y", 0.6642, 0.4396, 0.3085], ["Y", 0.8554, 0.1405, 0.7597], ["O", 0.3069, 0.4364, 0.4773], ["O", 0.9691, 0.5948, 0.5809], ["O", 0.706, 0.3343, 0.8385], ["Ti", 0.2573, 0.9671, 0.6838], ["O", 0.541, 0.0227, 0.4107], ["Y", 0.3057, 0.8757, 0.429], ["O", 0.854, 0.2226, 0.4472], ["O", 0.9142, 0.3013, 0.6853], ["O", 0.292, 0.1084, 0.6171], ["Ti", 0.7188, 0.4913, 0.4574], ["Y", 0.803, 0.7989, 0.3671], ["H", 0.7362, 0.5504, 0.189], ["H", 0.5843, 0.1619, 0.2757], ["H", 0.1914, 0.1329, 0.2417], ["H", 0.026, 0.9564, 0.2811], ["H", 0.3803, 0.2258, 0.8697], ["H", 0.0716, 0.4308, 0.923], ["H", 0.9068, 0.8695, 0.7941], ["H", 0.0103, 0.1478, 0.8627]]}, "structure_after_r2scan": {"lattice_angstrom": [[11.0, 0.0, 0.0], [-5.5, 9.526, 0.0], [0.0, 0.0, 24.083]], "sites_fractional": [["Mo", 0.1654, 0.6447, 0.0527], ["S", 0.8308, 0.3069, 0.9842], ["S", 0.8299, 0.3099, 0.1143], ["Mo", 0.3313, 0.9757, 0.0505], ["S", 0.0015, 0.6443, 0.9854], ["S", 0.9939, 0.6411, 0.115], ["Mo", 0.1645, 0.1428, 0.0504], ["S", 0.8321, 0.8109, 0.9848], ["S", 0.8313, 0.8095, 0.1149], ["Mo", 0.3348, 0.4767, 0.0527], ["S", 0.9983, 0.1438, 0.9855], ["S", 0.9978, 0.1425, 0.1155], ["Mo", 0.4975, 0.8088, 0.0514], ["S", 0.171, 0.4802, 0.9906], ["S", 0.1651, 0.4757, 0.1172], ["Mo", 0.4965, 0.3071, 0.0488], ["S", 0.1651, 0.9765, 0.9854], ["S", 0.1641, 0.9756, 0.1152], ["Mo", 0.6649, 0.6439, 0.0493], ["S", 0.3301, 0.3104, 0.9855], ["S", 0.3327, 0.307, 0.1158], ["Mo", 0.8314, 0.9765, 0.0503], ["S", 0.4968, 0.6427, 0.9859], ["S", 0.5018, 0.6442, 0.1165], ["Mo", 0.6635, 0.1418, 0.0497], ["S", 0.3306, 0.8079, 0.9864], ["S", 0.3325, 0.8115, 0.1169], ["Mo", 0.8316, 0.4759, 0.0484], ["S", 0.4964, 0.1399, 0.9843], ["S", 0.4982, 0.143, 0.1147], ["Mo", 0.9979, 0.8095, 0.05], ["S", 0.6637, 0.4761, 0.9838], ["S", 0.6631, 0.4739, 0.1116], ["Mo", 0.9982, 0.3093, 0.051], ["S", 0.6627, 0.9736, 0.9856], ["S", 0.6652, 0.9774, 0.1153], ["O", 0.7355, 0.4051, 0.394], ["Ti", 0.5759, 0.9656, 0.6701], ["Y", 0.5128, 0.1053, 0.8036], ["O", 0.0866, 0.7427, 0.4753], ["O", 0.4015, 0.0226, 0.2881], ["O", 0.5322, 0.4595, 0.454], ["O", 0.0856, 0.9747, 0.7104], ["O", 0.6659, 0.1688, 0.7308], ["O", 0.3771, 0.6459, 0.2606], ["O", 0.1757, 0.6028, 0.7634], ["O", 0.1723, 0.0993, 0.2794], ["Ti", 0.5945, 0.8966, 0.4261], ["O", 0.7341, 0.9495, 0.7036], ["Ti", 0.3241, 0.1118, 0.3216], ["O", 0.4846, 0.5819, 0.7216], ["O", 0.7496, 0.3931, 0.6432], ["O", 0.6205, 0.7303, 0.4259], ["Ti", 0.1276, 0.4002, 0.3861], ["Y", 0.7368, 0.1947, 0.5322], ["O", 0.7758, 0.6628, 0.5155], ["O", 0.4806, 0.8013, 0.3494], ["O", 0.4996, 0.8995, 0.7581], ["O", 0.6411, 0.6163, 0.8121], ["Ti", 0.0713, 0.2961, 0.6621], ["O", 0.8231, 0.7712, 0.6506], ["Y", 0.4062, 0.5474, 0.6335], ["O", 0.4715, 0.781, 0.645], ["O", 0.9306, 0.3498, 0.7943], ["Y", 0.7413, 0.2059, 0.3709], ["O", 0.0139, 0.1787, 0.5122], ["O", 0.2891, 0.1605, 0.5063], ["O", 0.1343, 0.2852, 0.7294], ["Y", 0.7481, 0.5799, 0.5993], ["O", 0.037, 0.4192, 0.8838], ["O", 0.2044, 0.343, 0.6031], ["O", 0.3555, 0.1529, 0.8473], ["O", 0.0404, 0.1765, 0.8266], ["O", 0.744, 0.1128, 0.8428], ["O", 0.3394, 0.3693, 0.8065], ["Ti", 0.1389, 0.746, 0.558], ["O", 0.2345, 0.6539, 0.5527], ["Y", 0.9929, 0.5821, 0.3939], ["O", 0.2697, 0.0527, 0.3921], ["O", 0.4215, 0.7563, 0.4631], ["Y", 0.1298, 0.4288, 0.5251], ["O", 0.1137, 0.7547, 0.2372], ["O", 0.1046, 0.4961, 0.4421], ["O", 0.6709, 0.2546, 0.2903], ["O", 0.5892, 0.3824, 0.7391], ["Ti", 0.9319, 0.4446, 0.6296], ["O", 0.6533, 0.0331, 0.6033], ["O", 0.4375, 0.0137, 0.6576], ["O", 0.9354, 0.8697, 0.2871], ["Ti", 0.945, 0.797, 0.4866], ["Ti", 0.3344, 0.7827, 0.7964], ["O", 0.9791, 0.0974, 0.6451], ["O", 0.2354, 0.8388, 0.737], ["O", 0.5002, 0.6422, 0.5475], ["Ti", 0.8347, 0.296, 0.8599], ["O", 0.6254, 0.6324, 0.3195], ["O", 0.3561, 0.9067, 0.846], ["Ti", 0.4723, 0.603, 0.474], ["O", 0.0927, 0.2191, 0.4039], ["Y", 0.3279, 0.2779, 0.4269], ["Ti", 0.929, 0.111, 0.4457], ["O", 0.3344, 0.9197, 0.5279], ["Y", 0.4844, 0.8388, 0.5537], ["O", 0.961, 0.5834, 0.6968], ["Y", 0.5188, 0.2543, 0.6602], ["O", 0.3632, 0.1245, 0.7324], ["Y", 0.3064, 0.794, 0.2851], ["O", 0.4392, 0.2949, 0.3385], ["O", 0.3921, 0.6629, 0.823], ["O", 0.77, 0.5731, 0.2269], ["O", 0.9345, 0.9351, 0.4476], ["O", 0.3118, 0.4827, 0.3614], ["O", 0.8958, 0.6101, 0.3177], ["O", 0.6704, 0.9723, 0.4951], ["O", 0.0479, 0.884, 0.5505], ["Ti", 0.3673, 0.0918, 0.5537], ["O", 0.7762, 0.0043, 0.3851], ["Ti", 0.5134, 0.4755, 0.7738], ["O", 0.8562, 0.907, 0.7728], ["Y", 0.1061, 0.105, 0.5712], ["Ti", 0.1458, 0.6626, 0.6955], ["Y", 0.604, 0.7729, 0.7723], ["O", 0.1813, 0.8039, 0.6342], ["O", 0.1441, 0.5157, 0.653], ["Ti", 0.4566, 0.6365, 0.3227], ["O", 0.1919, 0.7468, 0.3616], ["Y", 0.1829, 0.4399, 0.8101], ["O", 0.8573, 0.6722, 0.4195], ["Ti", 0.9003, 0.9257, 0.688], ["Ti", 0.946, 0.714, 0.2578], ["O", 0.9837, 0.3867, 0.3468], ["Y", 0.7939, 0.4002, 0.7438], ["Y", 0.2078, 0.1477, 0.7812], ["O", 0.7521, 0.4065, 0.5077], ["O", 0.5462, 0.2006, 0.5645], ["O", 0.9357, 0.3284, 0.5771], ["O", 0.5318, 0.4499, 0.6248], ["Y", 0.6624, 0.4488, 0.3116], ["Y", 0.8523, 0.1372, 0.7599], ["O", 0.3, 0.4406, 0.4739], ["O", 0.9664, 0.5947, 0.5813], ["O", 0.7028, 0.332, 0.8385], ["Ti", 0.2533, 0.9672, 0.6844], ["O", 0.5402, 0.0322, 0.412], ["Y", 0.3047, 0.8824, 0.43], ["O", 0.853, 0.2286, 0.4498], ["O", 0.9161, 0.3038, 0.6867], ["O", 0.2859, 0.109, 0.6189], ["Ti", 0.7146, 0.5003, 0.459], ["Y", 0.8007, 0.8082, 0.3685], ["H", 0.7358, 0.5459, 0.1894], ["H", 0.585, 0.1707, 0.2784], ["H", 0.1855, 0.1558, 0.2471], ["H", 0.0227, 0.9636, 0.2824], ["H", 0.3889, 0.2438, 0.864], ["H", 0.0745, 0.4588, 0.9196], ["H", 0.9047, 0.8747, 0.7966], ["H", 0.003, 0.1444, 0.8633]]}, "definitions": "The barrier for holes is the channel's valence edge less the insulator's, and that for electrons is the insulator's conduction edge less the channel's. By our own rule, the glass's valence edge passes over one filled level for every 20 anions, which in oxides usually puts it 0.2 to 0.7 eV under the highest, and with nitrogen can put it further. Its conduction edge passes over up to as many empty levels that are spread over fewer than ten atoms.", "run_times": ["r²SCAN and HSE06 on the channel in our DFT code, 2 runs (3 to 12 atoms): 8 to 30 s each on 16 vCPUs (AMD EPYC, Intel Xeon).", "melt, quench and vibrations of the glass with PET-MAD, 6 runs (99 atoms): 2,020 to 2,360 s each on 4 vCPUs (AMD EPYC).", "r²SCAN relaxation of the glass in our DFT code, 6 runs (99 atoms): 101 to 805 s each on 16 vCPUs (AMD EPYC, Intel Xeon).", "levels of the glass in our DFT code, once with HSE06 and twice with dielectric-dependent PBE0, 6 runs (99 atoms): 215 to 1,195 s each on 16 vCPUs (AMD EPYC, Intel Xeon).", "melt and quench of the film with PET-MAD, 16 runs (122 atoms): 1,054 to 2,323 s each on 4 vCPUs (AMD EPYC, Intel Xeon).", "relaxation of the sheet on the film with PET-MAD and D3, 16 runs (158 atoms): 390 to 633 s each on 4 vCPUs (AMD EPYC, Intel Xeon).", "r²SCAN+rVV10 relaxation of the stack in our DFT code, 16 runs (158 atoms): 59 to 191 s each on 16 vCPUs (AMD EPYC, Intel Xeon)."]}